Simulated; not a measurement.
{"formula": "ThCu2Ge2", "space_group": "I4/mmm", "property": "plasma frequency and Fermi velocity", "method": {"name": "r²SCAN", "program": "The DFT code and BoltzTraP2 26.3.1", "known_error": "In our tests on 28 metals, its plasma frequencies missed the measured ones by 13% in the median and were mostly too high, most of all in the magnets Fe and FeSn, at 1.7 and 2.6 times the measured."}, "notes": ["BoltzTraP2 interpolated the bands from 1391 irreducible k-points. The sums over the Fermi surface are at 300 K, without spin–orbit coupling. The plasma frequency is Drude's, unscreened. All electrons are taken to have one mean free path λ, which isn't calculated. Correlations that make electrons heavier are left out."], "caution": "The crystal's structure or ground state is in some doubt; see the notes after the results.", "values": {"plasma_frequency_eV": 3.62, "rms_fermi_velocity_1e5_m_per_s": 5.2, "resistivity_times_mean_free_path_1e-16_ohm_m2": 21.2, "lowest_plasma_frequency_eV": 3.22, "highest_plasma_frequency_eV": 3.81, "resistivity_times_mean_free_path_along_best_axis_1e-16_ohm_m2": 20.3, "resistivity_times_mean_free_path_along_worst_axis_1e-16_ohm_m2": 23.1}, "structure": {"cell": {"a": 4.183, "c": 10.024}, "sites": [["Th", "2a", 0, 0, 0], ["Cu", "4d", 0, 0.5, 0.25], ["Ge", "4e", 0, 0, 0.3755]], "relaxed_in": "r²SCAN", "starting_structure": "a calculated one from the Materials Project"}, "ground_state": {"method": "r²SCAN", "program": "dft", "energy_above_hull_meV_per_atom": 0, "magnetic_order": "none"}, "notes_on_the_results": {"notes": ["The plasma frequency is 3.81 eV in the ab plane and 3.22 along c, with a root mean square of 3.62. On their own k-mesh, these sums have 0.33 states per eV and atom at the Fermi level.", "The resistivity times λ is 20.3 × 10⁻¹⁶ Ω m² in the ab plane and 23.1 along c, with a harmonic mean of 21.2.", "The remaining notes are on the crystal's structure and ground state.", "Learned potentials relaxed some other structures of this formula and put them higher, and DFT didn't calculate them, so one may still be lower."]}, "run_times": {"this_property": ["r²SCAN single point with band energies, 5 runs (5 atoms, 512 k-points): from 11 s (bands at 89 k-points) to 21 s (bands at 320 k-points) on 4 vCPUs (AMD EPYC), summing to 79 s.", "r²SCAN single point with band energies, 2 runs (5 atoms, 512 k-points): 9 s (bands at 525 k-points) and 17 s (bands at 1,391 k-points) on 16 vCPUs (AMD EPYC).", "BoltzTraP2, band interpolation and Boltzmann transport, 4 runs (5 atoms, 3 bands): from 7 s (89 irreducible k-points) to 12 s (1,391 irreducible k-points) on 4 vCPUs (AMD EPYC), summing to 34 s.", "Together these used 14 vCPU-minutes."]}}